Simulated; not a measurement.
{"formula": "CaAsO3", "space_group": "P-1", "property": "Seebeck coefficient against doping and temperature", "of": {"carriers": "holes"}, "method": {"name": "Boltzmann equation at a constant relaxation time, on HSE06's bands with spin–orbit coupling, as our own script fitted them to its levels and r²SCAN's", "program": "The DFT code and BoltzTraP2 26.3.1", "known_error": "In our only tests with gaps over 1 eV in r²SCAN, on three oxides and TiCoSb, whose gaps reach 2.2 eV, it fell short of all 14 measured coefficients, typically by a third."}, "notes": ["BoltzTraP2 interpolated the bands from 340 k-points that symmetry leaves distinct, and misses further points near the edges by about 1 meV.", "Each mass is that of one parabolic band with as many holes and the same conductivity or Seebeck coefficient.", "The values without an axis are for grains of all orientations side by side. In so low a symmetry the axes are the conductivity's principal ones, which are found anew at each doping and temperature.", "While one sign of carrier conducts, the coefficient depends on how the relaxation time changes with energy, and not on its length. The second set of values has scattering in proportion to the density of states, which in doped crystals missed measurements by more, nearly always falling short, and sometimes had the wrong sign.", "The highest power factor is sought among the dopings of 10¹⁷ to 10²¹ per cm³ that give the coefficient the carriers' own sign, and leave the Fermi level within 0.5 eV of the gap.", "Doping only moves the Fermi level in the static crystal's bands, which is crude at 10²¹ per cm³. Phonon drag and polarons are left out, and whether the crystal can be so doped or so heated isn't calculated.", "The remaining notes are on the crystal's structure and ground state.", "The gap in r²SCAN is typically 20 to 30% too narrow, by our tests."], "structure": {"cell": {"a": 6.812, "b": 6.866, "c": 6.742, "alpha": 94.02, "beta": 109.9, "gamma": 99.83}, "sites": [["Ca", "2i", 0.2476, 0.3464, 0.3092], ["Ca", "2i", 0.2501, 0.8794, 0.5956], ["As", "2i", 0.2764, 0.3659, 0.7922], ["As", "2i", 0.2823, 0.8298, 0.1296], ["O", "2i", 0.1176, 0.8189, 0.8787], ["O", "2i", 0.1187, 0.201, 0.5649], ["O", "2i", 0.1945, 0.6601, 0.2623], ["O", "2i", 0.3489, 0.0471, 0.2938], ["O", "2i", 0.3962, 0.5377, 0.6701], ["O", "2i", 0.4698, 0.1887, 0.8778]], "relaxed_in": "r²SCAN", "starting_structure": "a guess, made by putting other elements into another crystal's structure, and relaxing or resizing it with learned potentials"}, "values": {"net_doping_per_cm3": [1e+18, 1e+19, 1e+20, 1e+21], "seebeck_coefficient_microvolt_per_K": {"300 K": [702, 504, 306, 112], "600 K": [756, 557, 359, 160], "900 K": [784, 586, 387, 188]}, "seebeck_coefficient_with_scattering_by_density_of_states_microvolt_per_K": {"300 K": [671, 473, 277, 92], "600 K": [739, 541, 343, 148], "900 K": [777, 579, 381, 185]}, "seebeck_coefficient_by_axis_microvolt_per_K": {"best conducting": {"300 K": [701, 502, 304, 109], "600 K": [745, 546, 348, 145], "900 K": [764, 566, 367, 164]}, "second": {"300 K": [704, 505, 307, 109], "600 K": [756, 557, 359, 161], "900 K": [793, 595, 397, 206]}, "third": {"300 K": [712, 514, 318, 145], "600 K": [810, 612, 414, 223], "900 K": [842, 643, 444, 239]}}, "conductivity_over_relaxation_time_1e18_per_ohm_m_s": {"300 K": [0.0063, 0.063, 0.62, 5.3], "600 K": [0.0045, 0.045, 0.45, 4.0], "900 K": [0.0035, 0.035, 0.35, 3.2]}, "conductivity_over_relaxation_time_by_axis_1e18_per_ohm_m_s": {"best conducting": {"300 K": [0.013, 0.13, 1.2, 11], "600 K": [0.0088, 0.088, 0.87, 7.5], "900 K": [0.0064, 0.064, 0.63, 5.5]}, "second": {"300 K": [0.0043, 0.043, 0.42, 3.7], "600 K": [0.0031, 0.031, 0.3, 2.7], "900 K": [0.0024, 0.024, 0.24, 2.2]}, "third": {"300 K": [0.0019, 0.019, 0.18, 1.6], "600 K": [0.0017, 0.017, 0.17, 1.7], "900 K": [0.0018, 0.018, 0.18, 1.8]}}, "fermi_level_below_the_valence_band_top_eV": {"300 K": [-0.16, -0.1, -0.04, 0.04], "600 K": [-0.36, -0.24, -0.12, 0.01], "900 K": [-0.58, -0.41, -0.23, -0.03]}, "conductivity_mass_in_electron_masses": {"300 K": [4.5, 4.5, 4.6, 5.3], "600 K": [6.2, 6.2, 6.3, 7.1], "900 K": [8.0, 8.0, 8.1, 8.9]}, "seebeck_mass_in_electron_masses": {"300 K": [5.1, 5.0, 5.0, 4.2], "600 K": [3.8, 3.8, 3.8, 3.4], "900 K": [3.2, 3.2, 3.1, 2.9]}, "highest_power_factor_over_relaxation_time_1e10_W_per_m_K2_s": {"300 K": 8.4, "600 K": 11, "900 K": 11}, "doping_at_that_power_factor_per_cm3": {"300 K": 4e+20, "600 K": 7e+20, "900 K": 9e+20}, "seebeck_coefficient_at_that_power_factor_microvolt_per_K": {"300 K": 179, "600 K": 190, "900 K": 194}, "gap_of_these_bands_eV": 5.36}, "ground_state": {"method": "r²SCAN", "program": "dft", "energy_above_hull_meV_per_atom": 0, "magnetic_order": "none"}, "notes_on_the_results": {"notes": ["The bands are r²SCAN's, corrected by a fit to HSE06's own levels at 40 k-points. Near the edges the fit misses a point that is left out of it by about 4 meV, on average.", "The bands have a gap of 5.36 eV, against a gap of 4.41 eV in r²SCAN with spin–orbit coupling.", "Within 0.3 eV of their top, the valence bands have maxima at the zone-boundary point k = (0, 0, 0.5) (one valley) and at the zone-boundary point k = (−0.5, 0.5, 0.5) (one valley, 0.19 eV lower). Here k is in the reciprocal axes of the conventional cell. Valleys with a barrier of under 15 meV between them count as one."]}, "run_times": {"this_property": ["r²SCAN+SOC single point with band energies, 7 runs (20 atoms, 36 k-points): from 21 s (bands at 10 k-points) to 90 s (bands at 76 k-points) on 16 vCPUs (AMD EPYC), summing to 6.1 min.", "Gaussian-process model of a hybrid's correction to the bands, 3 runs: 1 to 2 s each on 4 vCPUs (AMD EPYC), summing to 5 s.", "HSE06+SOC single point with band energies, 3 runs (20 atoms, 18 k-points, light settings): from 74 s (bands at 9 k-points) to 78 s (bands at 12 k-points) on 32 vCPUs (AMD EPYC), summing to 3.8 min.", "BoltzTraP2, band interpolation and Boltzmann transport (20 atoms, 8 bands, 340 irreducible k-points): 3 s on 4 vCPUs (AMD EPYC).", "BoltzTraP2, band interpolation and search for valleys (20 atoms, 8 bands, 340 irreducible k-points): 2 s on 4 vCPUs (AMD EPYC).", "Together these used 3.7 vCPU-hours."]}}